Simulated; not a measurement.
{"formula": "SrCa2P2", "space_group": "P-3m1", "property": "point defect", "of": {"defect": "Ca vacancy"}, "method": {"name": "r²SCAN+rVV10 supercell at one k-point, searched from several starting structures in PBEsol, corrected for its size, and set against HSE06's band edges", "program": "VASP 6.6.1, with our DFT code for the band edges and the permittivity, and pydefect 0.10.1 for the correction", "known_error": "This sort of defect wasn't checked systematically, but donors' levels deeper than 0.1 eV were 0.4 eV from measured ones on average, and anion vacancies' 0.6 eV, and localised holes were up to 0.8 eV too deep; formation energies were 0.5 eV off for Schottky and Frenkel pairs, nearly all in halides, and a like calculation of neutral oxygen vacancies was 0.8 eV off."}, "notes": ["Charges from +4 to −2 were calculated, in a supercell of 50 atoms whose images lie 11.0 Å apart. There, at one mean-value k-point, away from Γ, VASP relaxed 39 defect structures with PBEsol, and then, with r²SCAN+rVV10, the best at each charge that the defect held. A relaxation stops, often at its first step in the second functional, once it is predicted to gain under 4 meV more in the first or 8 meV in the second, and that gain is counted. One that runs out of steps may have up to 50 meV left. The size correction (after Kumagai and Oba) uses a static permittivity of 12.0 to 14.9 by axis.", "The remaining notes are on the crystal's structure and ground state.", "The gap in r²SCAN+rVV10 is typically 20 to 30% too narrow, by our tests."], "values": {"host_band_gap_eV": 2.32, "stable_charges": [4, 3, 2, -1, -2], "transition_levels": [{"charges": "+4/+3", "above_valence_band_eV": 0.17, "below_conduction_band_eV": 2.15}, {"charges": "+3/+2", "above_valence_band_eV": 0.23, "below_conduction_band_eV": 2.09}, {"charges": "+2/-1", "above_valence_band_eV": 0.58, "below_conduction_band_eV": 1.74}, {"charges": "-1/-2", "above_valence_band_eV": 0.69, "below_conduction_band_eV": 1.63, "kind": "hole localised at the defect"}], "formation_energy_with_fermi_level_at_valence_band_top_eV": {"+4": 1.4, "+3": 1.56, "+2": 1.8, "+1": 2.58, "0": 3.35, "-1": 3.53, "-2": 4.22}, "formation_energy_with_fermi_level_in_mid_gap_eV": 1.9, "growth_for_these_energies": {"favours_the_defect": "most", "chemical_potentials_from_elements_at_0_K_eV": {"Ca": -1.48}, "in_equilibrium_with": ["solid Sr₂Ca₃P₄ (structure by analogy)"]}, "opposite_growth": {"chemical_potentials_from_elements_at_0_K_eV": {"Ca": -0.05}, "in_equilibrium_with": ["elemental Sr", "solid Ca₅P₃ (structure by analogy)"], "adds_to_formation_energy_eV": 1.43}, "unpaired_electrons": {"+4": 0, "+3": 1, "+2": 0, "-1": 1, "-2": 0}, "capture_of_a_carrier": {"charge_before": 2, "captures": "electron", "zero_phonon_line_eV": 1.54, "relaxation_energy_eV": 0.32, "mean_phonon_energy_meV": 23, "huang_rhys_factor": 14.0, "classical_barrier_to_nonradiative_capture_eV": 1.18, "emission_peak_if_radiative_eV": 1.22, "emission_width_at_300_K_eV": 0.31}}, "structure": {"cell": {"a": 4.689, "c": 7.435}, "sites": [["Sr", "1a", 0, 0, 0], ["Ca", "2d", "1/3", "2/3", 0.3532], ["P", "2d", "1/3", "2/3", 0.7555]], "relaxed_in": "r²SCAN+rVV10", "starting_structure": "a calculated one from the Alexandria database"}, "ground_state": {"method": "r²SCAN+rVV10", "program": "our DFT code", "energy_above_hull_meV_per_atom": 0, "magnetic_order": "none"}, "notes_on_the_results": {"notes": ["Aligned by the mean electrostatic potential, HSE06's valence-band top lies 0.24 eV below r²SCAN+rVV10's, and its conduction-band bottom 0.15 eV above r²SCAN+rVV10's, whose gap is 1.93 eV with the supercell's settings. Unless it is said below, a deep level stays put while those edges move, so its depth changes by that edge's shift.", "The level (+2/−1) takes more than one electron at once (negative U), and there the charge +1 lies 0.20 eV higher and 0 lies 0.40 eV higher. At the level (−1/−2) the hole is localised on a single P (one with 3 Ca and 3 Sr neighbours). Its energy is taken from the orbital that it empties, in the distorted cell with that orbital filled, since r²SCAN would spread it out, and moves with the valence-band top from r²SCAN to HSE06. In our tests holes that spread this far over their neighbours came out 0.2 to 0.3 eV too deep in a cell of the usual size.", "At a charge of −2, its 4 nearest P (at first 2.83 to 2.99 Å away) move by 0.2 to 0.4 Å outwards. At a charge of +2, one P atom nearby moves 2.8 Å, into the empty site, and then has 2 P at 2.27 Å. At a charge of +3, with one unpaired electron and 56% of the atoms' spin on three Ca, one P and one Sr, one P atom nearby moves 3.0 Å, into the empty site, and then has 3 P at 2.29 to 2.37 Å. At a charge of +4, one P atom nearby moves 2.9 Å, into the empty site, and then has 3 P at 2.31 Å. At a charge of −1 the defect has the localised hole. 46% of its orbital is on one P, with 9% on another P nearby. The first P's 3 bonds to Ca, of 2.81 Å, lengthen by 0.05 Å, and its 3 bonds to Sr, of 3.07 Å, lengthen by 0.09 Å.", "At a charge of 0 it or the atoms near it can rearrange, but the best such structure that was found misses being stable by 0.40 eV where it comes nearest: one P atom nearby moves 2.4 Å, and then has 1 P at 2.24 Å.", "At a charge of +2 the defect can capture an electron from the conduction-band bottom, which frees 1.54 eV. The atoms then move, by 3.0 amu^½ Å in mass-weighted distance, and give 0.32 eV to phonons, so the emission peaks at 1.22 eV. Of that relaxation, 0.15 eV is the correction for the cell's size, mostly for the ions' polarisation beyond it. The motion and its forces are only those within the cell. By the forces that set off that motion, the phonons' mean energy is 23 meV, and so the Huang–Rhys factor is 14. That makes the band 0.20 eV wide at half its height in the cold, and 0.31 eV at 300 K. The two states' parabolas cross 1.2 eV up, which is the classical barrier to capture without light. Any error in HSE06's gap passes into these energies. This capture is at the level (+2/+1), 0.78 eV above the valence-band top and 1.54 eV below the conduction-band bottom. That isn't among the levels above, since the state at a charge of +1 misses being stable by 0.20 eV where it comes nearest. In that state, with one unpaired electron and 46% of the atoms' spin on three Ca and one P, one P atom nearby moves 2.8 Å, into the empty site, and then has 2 P at 2.30 Å. Stiff modes rule the phonons' mean energy, so the Huang–Rhys factor is a lower bound. In our tests in GaN, this method's emission peaks were 0.15 to 0.9 eV too low.", "At a charge of 0 at least one starting structure didn't settle, or rearranged the whole cell, and is left out. At a charge of 0 or above, the vacancy's holes can bond the anions around it in many ways. So further starting structures brought those anions together, or moved one towards the empty site. The most promising new structures, if any, were also relaxed in r²SCAN+rVV10, and count where it finds them clearly lower. A still lower one isn't ruled out. That near the valence-band top, and at so high a charge, (+4/+3) and (+3/+2) may not lie in the gap at all, given the error of the correction for the cell's size.", "With the Fermi level less than 0.21 eV below the conduction-band bottom its energy is below zero, so it would form until it had pushed the Fermi level back.", "The size correction reaches 1.6 eV, so the energy at a charge of +4 is less sure. The level (+4/+3) lies inside r²SCAN's own valence band, and would leave the gap if it moved with that edge to HSE06's. The level (+3/+2) lies inside r²SCAN's own valence band, and would leave the gap if it moved with that edge to HSE06's. The charge +3 is stable by only 0.03 eV, which is within this method's error, so it may not be stable at all. At a charge of +3 and +4 it has in effect become P on Ca's site beside a vacancy of P. No barrier to that change was calculated, so a plain vacancy may persist, with other levels. Only the nearest neighbours are listed, so longer bonds may be left out."]}, "run_times": {"this_property": ["Our DFT code, r²SCAN single point, 2 runs (5 atoms): 5 s (75 k-points) and 7 s (320 k-points) on 4 vCPUs (AMD EPYC).", "Our DFT code, r²SCAN single point with band energies, 2 runs (5 atoms, 75 k-points): 5 s (bands at 21 k-points) and 9 s (bands at 68 k-points) on 4 vCPUs (AMD EPYC).", "Our DFT code, HSE06 single point with band energies (5 atoms, 75 k-points, bands at 4 k-points): 29 s on 16 vCPUs (AMD EPYC).", "Our DFT code, r²SCAN single point with band energies (5 atoms, 144 k-points, bands at 4 k-points): 7 s on 4 vCPUs (AMD EPYC).", "Our DFT code, r²SCAN DFPT Γ-point phonons, permittivity and Born charges with their ground state (5 atoms, 144 k-points, further k-points of its own for the field's response): 12 s on 16 vCPUs (AMD EPYC).", "pydefect, finite-size charge corrections, 50 runs: 2 to 4 s each on 4 vCPUs (AMD EPYC), summing to 2.0 min.", "Its runs, timed or not, include those on the perfect crystal, and any on an element, but not those behind its hull of competing phases."]}}